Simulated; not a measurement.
{"formula": "SrAg2In4", "space_group": "Pnma", "property": "Bader charges", "method": {"name": "r²SCAN, with Bader's analysis of the density", "program": "our DFT code", "known_error": "In our tests on over 100 crystals, our DFT code's and VASP's mean charges of an element differed by 0.01 e in the median, and by about 0.3 e at most, in perchlorates, where our DFT code's match a calculation with all the electrons."}, "notes": ["Sites are numbered by element in the order of the structure's list, and are given only where an element's atoms differ by 0.05 e or more.", "A Bader charge is not an oxidation state: in a salt it's usually smaller, and in an alloy it also counts how the atoms share the space.", "Our own script averages the atoms' charges, and gives any maximum of the density on a bond between two like atoms of a non-metal or metalloid to those atoms.", "Electrons between the atoms, as in an electride, count as an atom's unless the density has a maximum there."], "values": {"mean_charges_e": {"Sr": 1.35, "Ag": -0.64, "In": -0.02}, "charges_of_unlike_sites_e": {"In1": 0.19, "In2": -0.11, "In3": -0.04, "In4": -0.1}, "mean_basin_volumes_Å3": {"Sr": 19.8, "Ag": 23.9, "In": 25.8}}, "structure": {"cell": {"a": 18.857, "b": 4.828, "c": 7.501}, "sites": [["Sr", "4c", 0.1395, 0.25, 0.0225], ["Ag", "4c", 0.2192, 0.25, 0.5336], ["Ag", "4c", 0.4619, 0.25, 0.7384], ["In", "4c", 0.0695, 0.25, 0.4907], ["In", "4c", 0.3085, 0.25, 0.2284], ["In", "4c", 0.3148, 0.25, 0.8305], ["In", "4c", 0.4637, 0.25, 0.3327]], "relaxed_in": "r²SCAN", "starting_structure": "a calculated one from the Alexandria database"}, "ground_state": {"method": "r²SCAN", "program": "our DFT code", "energy_above_hull_meV_per_atom": 15, "magnetic_order": "none"}, "run_times": {"this_property": ["Our DFT code, r²SCAN single point with Bader charges (28 atoms, 140 k-points): 43 s on 16 vCPUs (Intel Xeon)."]}}